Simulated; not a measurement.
{"formula": "YMn2Si2C", "space_group": "P4/mmm", "property": "plasma frequency and Fermi velocity", "method": {"name": "r²SCAN", "program": "The DFT code and BoltzTraP2 26.3.1", "known_error": "In our tests on 28 metals, its plasma frequencies missed the measured ones by 13% in the median and were mostly too high, most of all in the magnets Fe and FeSn, at 1.7 and 2.6 times the measured."}, "notes": ["BoltzTraP2 interpolated the bands from 1586 irreducible k-points. The sums over the Fermi surface are at 300 K, without spin–orbit coupling. The plasma frequency is Drude's, unscreened. All electrons are taken to have one mean free path λ, which isn't calculated. Correlations that make electrons heavier are left out.", "These are the figures of the magnetic order that is given, and can change much with that order.", "The remaining notes are on the crystal's structure and ground state.", "r²SCAN can give a metal moments that are too large, or that the real one lacks, and can choose the wrong order."], "caution": "The crystal's structure or ground state is in some doubt; see the notes after the results.", "structure": {"cell": {"a": 3.959, "c": 5.267}, "sites": [["Y", "1a", 0, 0, 0], ["Mn", "2e", 0, 0.5, 0.5], ["Si", "2h", 0.5, 0.5, 0.2213], ["C", "1b", 0, 0, 0.5]], "relaxed_in": "r²SCAN", "starting_structure": "a calculated one from the Alexandria database"}, "values": {"plasma_frequency_eV": 3.49, "rms_fermi_velocity_1e5_m_per_s": 4.4, "resistivity_times_mean_free_path_1e-16_ohm_m2": 18.7, "lowest_plasma_frequency_eV": 2.92, "highest_plasma_frequency_eV": 4.42, "resistivity_times_mean_free_path_along_best_axis_1e-16_ohm_m2": 12.1, "resistivity_times_mean_free_path_along_worst_axis_1e-16_ohm_m2": 25.7}, "ground_state": {"method": "r²SCAN", "program": "dft", "energy_above_hull_meV_per_atom": 68, "magnetic_order": "antiferromagnetic"}, "notes_on_the_results": {"notes": ["The plasma frequency is 2.92 eV in the ab plane and 4.42 along c, with a root mean square of 3.49. On their own k-mesh, these sums have 0.33 states per eV and atom at the Fermi level.", "The resistivity times λ is 25.7 × 10⁻¹⁶ Ω m² in the ab plane and 12.1 along c, with a harmonic mean of 18.7.", "The remaining notes are on the crystal's structure and ground state.", "In its magnetic order, a distortion strains the crystal by up to 0.9%, which is averaged out in the structure that is given."]}, "run_times": {"this_property": ["r²SCAN single point with band energies, 8 runs (12 atoms, 600 k-points, spin-polarised): from 20 s (bands at 77 k-points) to 39 s (bands at 793 k-points) on 16 vCPUs (AMD EPYC), summing to 4.2 min.", "BoltzTraP2, band interpolation and Boltzmann transport, 4 runs (12 atoms, 10 bands): from 5 s (77 irreducible k-points) to 17 s (1,586 irreducible k-points) on 4 vCPUs (AMD EPYC), summing to 34 s.", "Together these used 69 vCPU-minutes."]}}